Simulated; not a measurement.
{"guest": "N", "face": "Rh(100)", "about": "N in place of Rh, from the face inwards. That bears on whether it gathers at the face of a growing film of Rh, or is buried in it.", "method": "Plane-wave PAW DFT in VASP 6.6.1, with its usual datasets at 450 eV. rev-vdW-DF2 made the structures, from the proposals of the learned potential PET-MAD. RPBE, BEEF-vdW and r²SCAN+rVV10 are single points on those, with all lengths scaled to each one's own lattice. The face is an ideal one, in a small cell with no other defect, and energies are electronic unless they say otherwise. The slab is Rh48, 9.4 Å thick with its lowest 16 atoms held, in a cell of 0.58 nm² by 23 Å. Its k-mesh is 3×3 for structures and 5×5 for energies, which are extrapolated from a Gaussian smearing of 0.2 eV, and have a dipole correction. The slab's runs have no spin, and each state was tested for a magnet from one start in rev-vdW-DF2. Against rev-vdW-DF2's, lengths are +1.2% in RPBE, +1.2% in BEEF-vdW, -0.3% in r²SCAN+rVV10. The guest is counted from NH3 less 3/2 H2, in the gas, and the atom that it replaces from solid Rh.", "search": "One Rh atom was replaced in each of 3 of its planes. At each site, PET-MAD relaxed 32 starts up to 1.5 Å off the site, and DFT the lowest one or two that stayed within 2.4 Å of it and left the other atoms on theirs. Any structure in which whole planes of the film had slid was set aside, even if lower, since these values are for the unfaulted film. The guest may be lower between the atoms, on top of the face, or where a neighbour has filled the site, none of which is sought here, and nor is any barrier.", "known_errors": ["Our check against measurements, mostly quoted ones, had only lone atoms in pure metals, with no halogen and only two on a lattice site. It added the interstitials' zero-point energies. For the deepest H's energy against the enthalpy of solution in the bulk, in 14 cases (H), rev-vdW-DF2 was off by a mean 0.11 eV (24% of their mean size), and by 21% in the changes between them, which met our mark. The first figure is 42% in RPBE, 52% in BEEF-vdW and 23% in r²SCAN+rVV10. For the face's state against the deepest, beside the enthalpy of segregation, in 15 cases (C, S, Si and H), rev-vdW-DF2 was off by a mean 0.29 eV (23% of their mean size), and by 56% in the changes between them, which missed our mark. The first figure is 25% in RPBE, 25% in BEEF-vdW and 30% in r²SCAN+rVV10. Those on a lattice site were off by 0.70 eV (50%) and 0.75 eV (79%), against measurements that we had marked beforehand as weak.", "In random samples, the differences between a case's states and tops moved by a mean 0.01 eV (1% of their mean size) and at most 0.10 eV, in 174 cases, with two more k-points each way in rev-vdW-DF2. Lone atoms' formation energies then moved by a mean 0.01 eV (1% of their mean size) and at most 0.14 eV, in 171 cases. The Bader charges' grid wasn't tested.", "Our DFT code, a second code with its own datasets, differed on the energies between states and tops by a mean 0.02 eV (1% of their mean size) and at most 0.14 eV, in 122 cases, and in r²SCAN+rVV10 by a mean 0.02 eV (1% of their mean size) and at most 0.15 eV, in 122 cases. It didn't repeat the formation energies.", "On lattice sites, a larger slab moved those differences in rev-vdW-DF2 by a mean 0.11 eV (13% of their mean size) and at most 0.53 eV, in 18 cases, and the formation energies by a mean 0.09 eV (5% of their mean size) and at most 0.59 eV, in 20 cases.", "Between the atoms, a larger slab moved those differences in rev-vdW-DF2 by a mean 0.08 eV (4% of their mean size) and at most 0.37 eV, in 9 cases, and the formation energies by a mean 0.05 eV (4% of their mean size) and at most 0.20 eV, in 9 cases.", "With three times the starts, on the same potential, 1 of 119 states and 1 of 15 tops were new or over 0.05 eV lower."], "sites": [{"site_under_the_outermost_atoms_Å": 0.0, "the_guest_lies": "beside or over the vacancy, rather than in it", "formation_energy_eV": {"rev-vdW-DF2": 0.93, "RPBE": 1.23, "BEEF-vdW": 1.13, "r²SCAN+rVV10": 0.99, "range": "0.30 eV, 28% of their mean size", "signs": "agree"}, "energy_over_that_at_3.7_Å_eV": {"rev-vdW-DF2": -2.66, "RPBE": -2.52, "BEEF-vdW": -2.52, "r²SCAN+rVV10": -2.79, "range": "0.27 eV, 10% of their mean size", "signs": "agree"}, "in_rev-vdW-DF2": {"move_off_the_site_Å": 2.04, "height_over_the_clean_face's_outermost_atoms_Å": 0.22, "nearest_neighbours_Å": {"Rh": [1.92, 1.96, 1.96, 2.04]}, "bader_charge_e": -0.75, "largest_move_of_a_film_atom_Å": 0.16, "it_and_its_neighbours_Å": "N 0.00 0.00 0.22; Rh 0.00 1.92 0.09; Rh 1.95 -0.15 0.06; Rh -1.95 -0.15 0.06; Rh 0.00 -0.15 -1.82"}}, {"site_under_the_outermost_atoms_Å": 1.8, "the_guest_lies": "beside or over the vacancy, rather than in it", "formation_energy_eV": {"rev-vdW-DF2": 1.51, "RPBE": 1.73, "BEEF-vdW": 1.69, "r²SCAN+rVV10": 1.53, "range": "0.22 eV, 14% of their mean size", "signs": "agree"}, "energy_over_that_at_3.7_Å_eV": {"rev-vdW-DF2": -2.08, "RPBE": -2.02, "BEEF-vdW": -1.96, "r²SCAN+rVV10": -2.25, "range": "0.29 eV, 14% of their mean size", "signs": "agree"}, "in_rev-vdW-DF2": {"move_off_the_site_Å": 2.23, "height_over_the_clean_face's_outermost_atoms_Å": 0.41, "nearest_neighbours_Å": {"Rh": [1.97, 1.97, 1.97, 1.97]}, "bader_charge_e": -0.77, "largest_move_of_a_film_atom_Å": 0.05, "it_and_its_neighbours_Å": "N 0.00 0.00 0.41; Rh 0.00 -1.92 0.00; Rh 0.00 1.92 0.00; Rh 1.92 0.00 0.00; Rh -1.92 0.00 0.00"}}, {"site_under_the_outermost_atoms_Å": 3.7, "the_guest_lies": "beside or over the vacancy, rather than in it", "formation_energy_eV": {"rev-vdW-DF2": 3.6, "RPBE": 3.75, "BEEF-vdW": 3.66, "r²SCAN+rVV10": 3.78, "range": "0.18 eV, 5% of their mean size", "signs": "agree"}, "in_rev-vdW-DF2": {"move_off_the_site_Å": 1.91, "height_over_the_clean_face's_outermost_atoms_Å": -3.71, "nearest_neighbours_Å": {"Rh": [1.98, 1.98, 1.99, 1.99, 1.99]}, "bader_charge_e": -0.78, "largest_move_of_a_film_atom_Å": 0.11, "it_and_its_neighbours_Å": "N 0.00 0.00 -3.71; Rh 0.00 -0.05 -1.73; Rh 0.00 1.98 -3.72; Rh 1.99 -0.03 -3.72; Rh -1.99 -0.03 -3.72; Rh 0.00 -0.04 -5.70"}}], "run_times": ["rev-vdW-DF2 single points on a crystal at several volumes in VASP (1 atoms): 361 s on 16 vCPUs (AMD EPYC).", "RPBE single points on a crystal at several volumes in VASP (1 atoms): 28 s on 16 vCPUs (Intel Xeon).", "BEEF-vdW single points on a crystal at several volumes in VASP (1 atoms): 242 s on 16 vCPUs (Intel Xeon).", "r²SCAN+rVV10 single points on a crystal at several volumes in VASP (1 atoms): 82 s on 16 vCPUs (AMD EPYC).", "a search with the learned potential PET-MAD, 4 runs (48 atoms): 40 to 47 s each on 16 vCPUs (AMD EPYC, Intel Xeon).", "rev-vdW-DF2 relaxation of a slab in VASP, with the learned potential PET-MAD choosing the steps, 5 runs (48 atoms): 559 to 985 s each on 16 vCPUs (AMD EPYC).", "rev-vdW-DF2 single point on a slab in VASP, with Bader's charges by critic2, 4 runs (48 atoms): 759 to 1,003 s each on 16 vCPUs (AMD EPYC, Intel Xeon).", "RPBE, BEEF-vdW and r²SCAN+rVV10 single points on a slab in VASP, 4 runs (48 atoms): 3,144 to 5,728 s each on 16 vCPUs (AMD EPYC).", "rev-vdW-DF2 test for spin in VASP, 4 runs (48 atoms): 1,653 to 4,755 s each on 16 vCPUs (AMD EPYC, Intel Xeon).", "rev-vdW-DF2 relaxation of a molecule, and its single points in four functionals, in VASP, 2 runs (2 to 4 atoms): 132 to 197 s each on 16 vCPUs (AMD EPYC, Intel Xeon)."]}